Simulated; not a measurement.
{"material": "amorphous C₄₈N₂₂Si₁₆H₁₄ at 2.307 g/cm³", "nominal_atomic_percent": {"C": 48.0, "H": 14.0, "N": 22.0, "Si": 16.0}, "how_its_cells_were_made": "Learned potentials (NEPs) cooled 6 melts of about 111 atoms (starting temperature 4000 K) at 8.8 to 35 K/ps, at the stated density. Of several coolings of each, the amorphous one of lowest energy was annealed by the learned potential PET-MAD. The amorphous ones were 5 from NEP89. VASP, in r²SCAN+rVV10 without spin, then relaxed each glass's atoms at 0 K. Springs hindered gas molecules from forming while it was hot. The density is an input. So fast a quench leaves far more dangling bonds than a real film has, and the composition may really crystallise or unmix.", "remarks": ["Some of these results are doubtful; see the notes after them."], "cell": "Number 4 of 5. One cell's values scatter about the glass's.", "atoms_in_the_cell": {"C": 53, "H": 15, "N": 25, "Si": 18}, "structure": {"method": "A learned potential's quench, last relaxed in r²SCAN+rVV10 by our DFT code.", "cubic_cell_side_angstrom": 10.276, "positions_angstrom": {"C": [[7.52, 5.2, 4.76], [1.47, 8.41, 1.58], [6.73, 4.06, 4.44], [6.12, 8.93, 3.97], [1.28, 4.75, 4.46], [4.58, 10.06, 2.61], [7.83, 7.63, 5.0], [2.93, 6.92, 3.76], [3.14, 1.86, 9.66], [3.53, 8.91, 0.15], [8.1, 0.61, 2.09], [5.93, 9.88, 3.03], [0.51, 3.59, 4.74], [4.3, 0.98, 9.2], [0.86, 7.87, 2.73], [8.57, 2.48, 4.83], [7.25, 9.01, 4.92], [9.7, 6.18, 4.7], [2.29, 2.25, 3.97], [4.09, 1.04, 2.96], [8.87, 0.37, 10.06], [3.16, 3.34, 4.14], [0.94, 0.34, 9.75], [0.75, 6.02, 4.32], [5.62, 6.68, 4.53], [8.89, 5.03, 4.79], [3.44, 10.15, 9.87], [3.69, 8.93, 2.54], [7.33, 6.24, 1.9], [7.25, 2.79, 4.23], [3.45, 5.73, 4.2], [5.36, 4.27, 4.26], [5.75, 1.29, 9.43], [4.52, 3.18, 3.96], [7.0, 6.5, 4.79], [5.02, 2.0, 3.51], [2.65, 4.6, 4.34], [3.88, 7.96, 3.49], [4.61, 8.47, 7.88], [6.44, 1.83, 3.54], [4.83, 5.55, 4.34], [10.17, 0.75, 0.23], [6.9, 0.69, 2.93], [2.7, 1.17, 3.26], [1.51, 7.06, 3.65], [9.41, 3.71, 4.79], [9.18, 7.46, 4.95], [3.58, 9.2, 7.31], [5.14, 7.91, 4.14], [2.78, 8.74, 1.42], [7.77, 0.56, 0.58], [2.32, 0.77, 9.94], [6.39, 0.62, 0.15]], "H": [[9.86, 8.31, 5.02], [5.71, 0.05, 0.76], [0.76, 4.05, 1.42], [2.61, 5.4, 2.0], [10.06, 7.82, 2.72], [9.11, 1.68, 4.32], [8.02, 9.67, 4.53], [2.7, 3.78, 1.98], [9.53, 3.49, 2.05], [8.72, 1.49, 2.27], [2.02, 0.35, 3.08], [8.73, 10.0, 2.31], [1.07, 6.4, 0.04], [0.82, 8.48, 0.71], [0.06, 1.44, 1.05]], "N": [[1.29, 7.28, 7.58], [0.64, 9.68, 8.72], [10.01, 3.98, 1.31], [1.1, 9.97, 6.09], [6.01, 8.62, 7.58], [2.83, 1.82, 6.86], [5.18, 4.49, 0.44], [1.08, 2.29, 4.69], [2.98, 3.2, 9.41], [9.56, 5.14, 7.67], [0.07, 2.31, 7.16], [7.66, 3.01, 7.64], [6.81, 5.75, 7.57], [8.68, 7.9, 8.32], [4.92, 3.57, 7.48], [3.24, 6.13, 9.44], [7.92, 5.0, 9.88], [0.11, 6.28, 9.98], [4.03, 6.23, 6.9], [8.31, 0.24, 7.16], [2.0, 4.5, 7.35], [6.04, 7.08, 9.79], [2.49, 4.59, 1.4], [8.51, 6.29, 1.9], [5.7, 0.99, 6.7]], "Si": [[1.27, 1.32, 6.21], [9.32, 5.3, 0.57], [6.1, 2.28, 7.87], [6.98, 7.37, 8.34], [7.98, 4.63, 8.19], [10.07, 6.76, 8.35], [3.57, 4.62, 0.06], [4.36, 7.52, 9.52], [4.06, 0.65, 7.25], [2.61, 6.12, 7.77], [6.76, 9.88, 6.59], [1.68, 9.04, 7.38], [3.19, 3.28, 7.68], [0.41, 3.99, 7.16], [8.69, 1.91, 6.77], [6.37, 5.56, 0.28], [5.25, 5.22, 7.19], [9.14, 9.66, 8.48]]}}, "density": {"method": "It's an input.", "g_per_cm3": 2.31}, "pressure": {"method": "The static pressure at that density, in r²SCAN+rVV10 by our DFT code.", "known_error": "It was within 1.5 GPa of VASP's in 19 films. It depends on the quench, and isn't a prediction of a deposited film's stress.", "gpa": 1.5}, "thermal_conductivity": {"method": "Calculated by the harmonic theory of Allen and Feldman, in r²SCAN+rVV10 without spin, by our plane-wave PAW DFT code. That relaxed the cell's atoms again at its volume, to 0.003 eV/Å, and found its force constants by perturbation theory, at 500 eV and the k-point (¼, ¼, ¼). They were interpolated to 4×4×4 wavevectors. The long-ranged forces of the Born charges are left out in this cell, where the filled and empty levels at that k-point, which may be a defect's, lie within 0.5 eV, and the levels there are smeared by 0.05 eV. A mode's diffusivity sums its couplings to the others by the heat flux, and we gave that sum's delta function a Gaussian's standard deviation of 2.2 meV, which is four spacings of the lower half of the modes. The modes have Bose–Einstein statistics, and the structure is frozen at every temperature. Anharmonicity, the long free paths of sound waves, any electrons' heat and a film's interfaces are left out.", "known_error": "It failed its check, and can read far too low. For 17 films of silicon nitride, silicon and carbon at room temperature, it gave a median 0.7 of the measured value, and 0.4 to 1.0 for eight in ten. It told them apart no better than one constant does. Hydrogenated silicon came out at a third of the measured value, and a bulk diamond-like carbon at under a tenth. Three carbon films read 0.8 to 1.5 at room temperature, and 0.4 to 0.9 at 100 K.", "cautions": ["Some of these results are doubtful; see the notes after them."], "at_300_k_w_per_m_k": 1.33, "along_x_y_and_z_at_300_k_w_per_m_k": [2.1, 1.45, 0.443], "by_temperature_w_per_m_k": {"100 K": 0.444, "150 K": 0.718, "200 K": 0.961, "250 K": 1.16, "300 K": 1.33, "400 K": 1.57, "500 K": 1.74, "600 K": 1.85}, "notes_on_the_results": {"cautions": ["In this cell, halving or doubling the Gaussian changes the value at 100 K by 11%."]}}, "notes_on_the_results": {"remarks": ["1 of the 6 melts ended with crystallites or stacked layers, and is left out."]}, "run_times": ["r²SCAN+rVV10 relaxation, perturbation theory and Allen–Feldman sums in our DFT code (111 atoms): 421 s on 16 vCPUs (AMD EPYC)."]}